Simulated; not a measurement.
{"formula": "C8H10N8O2", "space_group": "P2_1/c", "property": "Bader charges", "method": {"name": "r²SCAN+rVV10, with Bader's analysis of the density", "program": "our DFT code", "known_error": "In our tests on over 100 crystals, our DFT code's and VASP's mean charges of an element differed by 0.01 e in the median, and by about 0.3 e at most, in perchlorates, where our DFT code's match a calculation with all the electrons."}, "notes": ["Sites are numbered by element in the order of the structure's list, and are given only where an element's atoms differ by 0.05 e or more.", "A Bader charge is not an oxidation state: in a salt it's usually smaller, and in an alloy it also counts how the atoms share the space.", "Our own script averages the atoms' charges, and gives any maximum of the density on a bond between two like atoms of a non-metal or metalloid to those atoms.", "The remaining notes are on the crystal's structure and ground state.", "In a crystal of molecules, the gap in r²SCAN+rVV10 was typically 35 to 45% narrower than by G₀W₀ in our tests."], "structure": {"cell": {"a": 3.598, "b": 12.285, "c": 11.476, "beta": 91.44}, "sites": [["C", "4e", 0.0597, 0.0947, 0.0639], ["C", "4e", 0.1029, 0.5999, 0.5478], ["C", "4e", 0.1615, 0.5043, 0.6117], ["C", "4e", 0.2122, 0.7049, 0.5952], ["H", "4e", 0.1057, 0.1682, 0.114], ["H", "4e", 0.0972, 0.1387, 0.5825], ["H", "4e", 0.247, 0.0273, 0.6317], ["H", "4e", 0.2836, 0.5064, 0.6988], ["H", "4e", 0.4782, 0.1692, 0.7413], ["O", "4e", 0.2069, 0.1037, 0.6522], ["N", "4e", 0.1447, 0.6984, 0.0467], ["N", "4e", 0.2949, 0.6243, 0.1196], ["N", "4e", 0.3997, 0.7225, 0.6962], ["N", "4e", 0.4499, 0.6706, 0.2096]], "relaxed_in": "r²SCAN+rVV10", "starting_structure": "a measured one from the Crystallography Open Database"}, "values": {"mean_charges_e": {"C": 0.26, "H": 0.4, "O": -1.27, "N": -0.45}, "charges_of_unlike_sites_e": {"C1": 0.0, "C2": 0.01, "C3": 0.0, "C4": 1.03, "H1": 0.09, "H2": 0.63, "H3": 0.63, "H4": 0.09, "H5": 0.59, "N1": -0.73, "N2": -0.13, "N3": -0.87, "N4": -0.08}, "mean_basin_volumes_Å3": {"C": 9.1, "H": 3.5, "O": 19.9, "N": 13.0}}, "ground_state": {"method": "r²SCAN+rVV10", "program": "our DFT code", "energy_above_hull_meV_per_atom": 240, "magnetic_order": "none"}, "notes_on_the_results": {"notes": ["The remaining notes are on the crystal's structure and ground state.", "Its volume ends 5% smaller than in the measured structure from which it began. The calculation leaves out thermal and zero-point expansion."]}, "run_times": {"this_property": ["Our DFT code, r²SCAN+rVV10 single point with Bader charges (56 atoms, 90 k-points): 24 s on 16 vCPUs (AMD EPYC)."]}}